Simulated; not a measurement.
{"property": "core-level binding energies and their shifts (XPS)", "surface": "amorphous Al₂O₃ with 7.2 OH per nm²", "species": "TaCl5 (tantalum pentachloride), adsorbed whole. Its Ta is bonded to 1 O of the surface. It accepts 2 hydrogen bonds. Within the slab 1 O–H bond opened and 1 O–H bond formed.", "series": ["Core levels after adsorption of compounds of Ta on amorphous Al₂O₃ with 7.2 OH per nm², changing the ligands", "Core levels after adsorption of the compounds MCl5 on amorphous Al₂O₃ with 7.2 OH per nm², changing the central atom M", "Core levels after adsorption of TaCl5 on hydroxylated amorphous oxides, changing the oxide"], "slab": "The slab was cut from a glass that the learned potential PET-MAD-S 1.6 quenched from the melt, and that r²SCAN+rVV10 relaxed to zero stress. Its lower part is held, and carries three split water molecules. That potential placed the water, and annealed the slab, and r²SCAN+rVV10 then chose among several forms. Here its cell has 36 Al, 61 O, 14 H, Ta and 5 Cl in all, on 1.11 nm², which makes 0.90 of the added species per nm². This is one patch of 1.1 nm² of one glass, whose sites differ from each other and from other patches'. The clean face is metastable, as a rearranged form of a slab of 111 atoms lies about 1.0 eV lower in r²SCAN+rVV10.", "definition": "A binding energy is the energy that takes one electron out of that atom's core shell, with the other electrons relaxed and the nuclei held, as in the main line of an X-ray photoelectron spectrum (XPS). It counts from the clean face's vacuum level, with the substrate's own lines held where they are on the clean face, as spectra are aligned in practice. A measured spectrum counts from the sample's Fermi level, and so lies several eV lower, so it's the distances between the lines here, the substrate's included, that compare with one. A shift is this line less the other, so that a positive one is a higher binding energy. Its initial-state part is the change in the depth of the shell's Kohn–Sham level without a hole, and its final-state part is the rest, which is negative where the hole is better screened. Satellites, multiplets and vibrations are left out.", "method": "Plane-wave PAW DFT in VASP 6.6.1, in r²SCAN, HSE06 and PBEsol, all on that one structure, with a cutoff of 450 eV, real-space projectors, Gaussian smearing of 0.05 eV, the Γ point, and the Coulomb kernel cut off across the vacuum. The PAW files are Al_GW, O, H, Ta_pv and Cl_GW. Each energy is the difference of two self-consistent total energies, with and without the hole (ΔSCF). The hole is spherical and has no spin, and the rest of the core is frozen. The runs have no spin. The electron leaves the slab. Our own classical correction turns the thin slab, with a hole in every cell, into a thick solid with one hole. It treats the hole as a charge in a layered dielectric (after Komsa and Pasquarello, Phys. Rev. Lett. 110, 095505, 2013), whose permittivity is the slab's own answer to a field in r²SCAN. With a hole the bands' fillings are held, with few or no empty bands, so VASP's warnings of too few bands and of their order are expected. The energy is minimised until a step gains under 3 meV, or for at most 16 steps (twice, if those still gain over 30), in PBEsol from the ground state's orbitals, and then in each other functional from the last one's. That aims at the state which grows out of the ground state, though where the hole pulls an empty level down, electrons can drift into it. Charges are Bader's, from critic2, and count the hole's own. They're only a rough guide to a shift, since a hole makes its atom's basin swell, and the border between two atoms of one element moves easily. So a species' gain of Bader electrons overstates what the hole draws from the slab, most of all where its atom is bonded to the surface. A bond here is a distance within about 0.4 Å of the sum of two covalent radii.", "scale": "The calculation gives only differences, so each functional is made to match one measured line of each element, which no shift depends on: Ta 4f7/2 at 21.6 eV from the Fermi level in tantalum (as given by the X-Ray Data Booklet), with HSE06 made to match r²SCAN on TaCl5 gas instead; Cl 2p3/2 at 207.39 eV in HCl gas (as given by Beach, 1985); O 1s at 539.9 eV in H2O gas (as given by Ozaki et al., 2016); Al 2p3/2 at 72.7 eV from the Fermi level in aluminium (as given by Preobrajenski et al., 2021), with HSE06 made to match r²SCAN on AlCl3 gas instead. ", "known_errors": "Our lab check was on OH, water and small molecules on oxides, half of them on TiO₂. r²SCAN missed 14 measured shifts between two lines of one element in one sample by 0.30 eV on average, or 11% of their mean size (HSE06 by 0.31 eV and PBEsol by 0.29 eV), and by 1.1 at most, and had the right sign in 14 of the 14 of 0.2 eV or more. It missed 4 distances between lines of unlike elements by 0.34 eV on average, or 0.16% (HSE06 by 0.26 eV and PBEsol by 0.53 eV), and by 0.5 at most. That met our own marks. It had no case like this one, with such a species on this sort of substrate, so these values' errors may be larger. A transition metal's own line in a compound is less sure: r²SCAN missed 6 measured shifts of Ti, Cr, Fe and Co between gases by 0.45 eV on average, or 18% (HSE06 by 0.30 eV). The scale of Ta and Al is set in a metallic crystal, and carries over to other materials less well. On such scales r²SCAN's binding energies of gases were off from measurements by -0.1 to +0.1 eV for Sn, -1.2 to -0.3 eV for Ti, -1.1 to -0.3 eV for Cr, +0.3 to +0.4 eV for Fe and +0.2 to +0.9 eV for Co (at most 0.3%), and no other element was tested. A distance between such a line and another element's has that error too, and shifts between like compounds should be surer. On the molecules by which we chose the PAW files, r²SCAN's shifts differed on average from those of all-electron PySCF, whose whole core relaxes, by 0.19 eV for Ta (6%; 3 molecules; 0.07 eV in the final-state part alone), 0.09 eV for Cl (3%; 7 molecules; 0.03 eV in the final-state part alone), 0.03 eV for O (2%; 8 molecules; 0.05 eV in the final-state part alone) and 0.15 eV for Al (6%; 6 molecules; 0.09 eV in the final-state part alone). In tests on a few insulators and semiconductors, a line moved by 0.03 eV on average and 0.16 at most with the holes twice as far apart, at the same coverage (21 holes, in PBEsol); by 0.03 eV on average and 0.10 at most with a thicker slab (9 holes, in PBEsol); by 0.01 eV on average and 0.08 at most with a finer k-mesh (15 holes, in PBEsol); by 0.03 eV on average and 0.13 at most with a cutoff of 600 eV and exact projectors (9 holes, in r²SCAN). Between our thin slabs of one compound, the distance of the substrate's own lines from each other varies by up to about 0.4 eV (0.7 in SrTiO₃). No shift of a surface species from a free molecule was checked against measurements, and such a one also has the error of the face's vacuum level. The lines are for this coverage, and include the field of the species in the other cells. In three PBEsol tests outside metals, a quarter of the coverage moved a line by 0.14 to 0.37 eV, or 14 to 27% of the species' change to the vacuum level. A line also depends on its structure: bonds 0.02 Å shorter moved one molecule's Hf 4f by 0.22 eV.", "substrate": {"about": "Its own lines are of a hole on one atom near the clean slab's middle, which is only 5 Å under its outermost atoms, moved by their initial-state shifts to the mean of that element's atoms there.", "binding_energy_eV": {"Al 2p3/2": {"r²SCAN": 79.2, "HSE06": 79.16, "PBEsol": 78.93}, "O 1s": {"r²SCAN": 536.03, "HSE06": 535.99, "PBEsol": 536.04}}, "standard_deviation_of_those_atoms'_levels_in_r²SCAN_eV": {"Al": 0.38, "O": 0.44}, "electronic_permittivity_in_the_slab's_middle_in_r²SCAN": 2.8, "change_of_the_vacuum_level_from_the_clean_face's_in_r²SCAN_eV": 1.52}, "lines": [{"line": "Ta 4f7/2", "atom": "Ta1", "which_is": "Ta in TaCl5, bonded to 5 Cl, and to O of the surface", "atoms_like_it_with_itself": 1, "bond_lengths_ang": {"Cl": [2.28, 2.35, 2.37, 2.49, 2.54], "surface O": [1.84]}, "height_over_the_clean_face's_outermost_heavy_atom_ang": 1.1, "binding_energy_eV": {"r²SCAN": 31.25, "HSE06": 31.26, "PBEsol": 30.61}, "shifts": [{"from": "free TaCl5's Ta bonded to 5 Cl", "eV": {"r²SCAN": -2.6, "HSE06": -2.59, "PBEsol": -2.64}, "initial-state_part_in_r²SCAN_eV": -1.76, "final-state_part_in_r²SCAN_eV": -0.84}], "in_r²SCAN": {"bader_charge_without_and_with_the_hole_e": [2.64, 2.38], "species'_gain_of_bader_electrons_with_the_hole": 0.32, "correction_for_the_hole's_images_already_included_eV": 3.13}}, {"line": "Cl 2p3/2", "atom": "Cl2", "which_is": "Cl in TaCl5, bonded to Ta", "atoms_like_it_with_itself": 1, "bond_lengths_ang": {"Ta": [2.37]}, "height_over_the_clean_face's_outermost_heavy_atom_ang": 1.9, "binding_energy_eV": {"r²SCAN": 202.73, "HSE06": 202.75, "PBEsol": 202.75}, "shifts": [{"from": "free TaCl5's Cl bonded to Ta (the mean of 5 such atoms, at 205.97 eV in r²SCAN, which lie from 205.54 to 206.26)", "eV": {"r²SCAN": -3.24, "HSE06": -3.25, "PBEsol": -3.22}, "initial-state_part_in_r²SCAN_eV": -2.53, "final-state_part_in_r²SCAN_eV": -0.71}], "in_r²SCAN": {"bader_charge_without_and_with_the_hole_e": [-0.6, 0.07], "species'_gain_of_bader_electrons_with_the_hole": 0.17, "correction_for_the_hole's_images_already_included_eV": 3.19}}, {"line": "Cl 2p3/2", "atom": "Cl3", "which_is": "Cl in TaCl5, bonded to Ta", "atoms_like_it_with_itself": 4, "bond_lengths_ang": {"Ta": [2.49]}, "hydrogen_bonds": ["accepted from O, 1.96 Å from the H"], "height_over_the_clean_face's_outermost_heavy_atom_ang": 0.3, "binding_energy_eV": {"r²SCAN": 203.28, "HSE06": 203.27, "PBEsol": 203.27}, "shifts": [{"from": "free TaCl5's Cl bonded to Ta (the mean of 5 such atoms, at 205.97 eV in r²SCAN, which lie from 205.54 to 206.26)", "eV": {"r²SCAN": -2.69, "HSE06": -2.73, "PBEsol": -2.7}, "initial-state_part_in_r²SCAN_eV": -1.96, "final-state_part_in_r²SCAN_eV": -0.73}], "in_r²SCAN": {"bader_charge_without_and_with_the_hole_e": [-0.65, 0.04], "species'_gain_of_bader_electrons_with_the_hole": 0.13, "range_of_the_like_atoms'_initial-state_shifts_from_this_one_eV": [-0.08, 0.25], "correction_for_the_hole's_images_already_included_eV": 3.06}}, {"line": "O 1s", "atom": "O4", "which_is": "surface O bonded to Al, and to Ta of the species", "atoms_like_it_with_itself": 1, "bond_lengths_ang": {"Al": [1.74], "species Ta": [1.84]}, "height_over_the_clean_face's_outermost_heavy_atom_ang": 0.0, "binding_energy_eV": {"r²SCAN": 535.3, "HSE06": 535.27, "PBEsol": 535.35}, "shifts": [{"from": "the substrate's own line", "eV": {"r²SCAN": -0.73, "HSE06": -0.72, "PBEsol": -0.69}, "initial-state_part_in_r²SCAN_eV": -0.04, "final-state_part_in_r²SCAN_eV": -0.69}], "in_r²SCAN": {"bader_charge_without_and_with_the_hole_e": [-1.27, -0.78], "correction_for_the_hole's_images_already_included_eV": 3.07}}, {"line": "O 1s", "atom": "O5", "which_is": "surface O bonded to H and 2 Al", "atoms_like_it_with_itself": 1, "bond_lengths_ang": {"H": [1.0], "Al": [1.8, 1.82]}, "hydrogen_bonds": ["donated to Cl, 1.96 Å from the H", "accepted from O, 1.87 Å from the H"], "height_over_the_clean_face's_outermost_heavy_atom_ang": -2.5, "binding_energy_eV": {"r²SCAN": 538.01, "HSE06": 537.98, "PBEsol": 537.9}, "shifts": [{"from": "the substrate's own line", "eV": {"r²SCAN": 1.98, "HSE06": 1.99, "PBEsol": 1.86}, "initial-state_part_in_r²SCAN_eV": 1.71, "final-state_part_in_r²SCAN_eV": 0.27}], "in_r²SCAN": {"bader_charge_without_and_with_the_hole_e": [-1.56, -0.94], "correction_for_the_hole's_images_already_included_eV": 2.84}}], "agreement_of_the_functionals": {"shifts_whose_sign_they_agree_on": 5, "shifts_whose_sign_they_disagree_on": 0, "their_mean_span": "0.06 eV, or 3% of the shifts' mean size"}, "clean_face's_top_atoms'_binding_energies_in_r²SCAN_eV": ["O bonded to H and 2 Al, 1.3 Å deep: 537.32", "O bonded to H and 2 Al, 2.4 Å deep: 537.54", "O bonded to H and Al, 0.0 Å deep: 536.31", "O bonded to H and Al, 0.5 Å deep: 537.19", "O bonded to H and 3 Al, 2.9 Å deep: 537.35", "O bonded to 3 Al, 2.8 Å deep: 535.97", "O bonded to 3 Al, 2.8 Å deep: 536.76", "O bonded to 2 Al, 2.5 Å deep: 535.84"], "structure": {"about": "In Å, with z along the outward normal. The atoms with lines are numbered, and the rest of the species and the slab's nearest atoms follow.", "cell_ang": [[10.363, 0.0, 0.0], [-0.074, 10.699, 0.0], [0.0, 0.0, 25.0]], "atoms": ["Ta1 0.00 0.00 0.00", "Cl2 2.14 -0.62 0.79", "Cl3 1.08 2.11 -0.75", "O4 -1.44 0.40 -1.08", "O5 1.70 1.63 -3.54", "Cl -0.86 -2.10 0.60", "Cl 0.87 -1.02 -2.15", "Cl -0.69 1.05 1.91", "H 1.65 1.56 -2.54", "Al -2.45 0.31 -2.49", "Al 1.13 3.26 -4.07", "Al 2.43 0.33 -4.58", "H -0.08 1.06 -3.60", "H -2.37 -3.29 -0.82", "H 2.74 -2.68 -2.56", "O 3.41 1.37 -5.61", "O -0.86 0.73 -4.07", "O -0.59 3.27 -3.86", "O -3.93 -0.67 -1.94", "O 2.39 4.40 -3.52", "O -2.87 1.94 -3.02", "O 1.19 -0.72 -5.14", "Al -0.69 -1.01 -4.59", "O 1.37 3.45 -5.81", "O -2.15 -1.24 -3.44", "O 4.00 -0.28 -3.90", "O 2.84 -2.88 -3.51", "H -4.52 -0.51 -1.21", "O -0.13 -2.67 -4.83", "O -2.89 -3.53 -1.60", "Al 4.02 3.96 -4.05", "O 4.93 2.53 -3.47"]}, "run_times": ["the ground state of a slab in VASP, in PBEsol and then r²SCAN and then HSE06, with its answer to a field (117 atoms): 564 s on 16 vCPUs (Intel Xeon).", "a core hole of a slab in VASP, in PBEsol and then r²SCAN and then HSE06, 5 runs (117 atoms): 358 to 530 s each on 16 vCPUs (AMD EPYC, Intel Xeon)."]}